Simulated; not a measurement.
{"formula": "La2O(CN2)2", "space_group": "C2/c", "property": "Seebeck coefficient against doping and temperature", "of": {"carriers": "electrons"}, "method": {"name": "Boltzmann equation at a constant relaxation time, on HSE06's bands with spin–orbit coupling, as our own script fitted them to its levels and r²SCAN's", "program": "The DFT code and BoltzTraP2 26.3.1"}, "notes": ["BoltzTraP2 interpolated the bands from 357 k-points that symmetry leaves distinct, and misses further points near the edges by about 2 meV.", "Each mass is that of one parabolic band with as many electrons and the same conductivity or Seebeck coefficient.", "The values without an axis are for grains of all orientations side by side. In so low a symmetry the axes are the conductivity's principal ones, which are found anew at each doping and temperature.", "While one sign of carrier conducts, the coefficient depends on how the relaxation time changes with energy, and not on its length. The second set of values has scattering in proportion to the density of states, which in doped crystals missed measurements by more, nearly always falling short, and sometimes had the wrong sign.", "The highest power factor is sought among the dopings of 10¹⁷ to 10²¹ per cm³ that give the coefficient the carriers' own sign, and leave the Fermi level within 0.5 eV of the gap.", "Doping only moves the Fermi level in the static crystal's bands, which is crude at 10²¹ per cm³. Phonon drag and polarons are left out, and whether the crystal can be so doped or so heated isn't calculated.", "The remaining notes are on the crystal's structure and ground state.", "The gap in r²SCAN is typically 20 to 30% too narrow, by our tests."], "caution": "Some of these results are doubtful; see the notes after them.", "values": {"net_doping_per_cm3": [1e+18, 1e+19, 1e+20, 1e+21], "seebeck_coefficient_microvolt_per_K": {"300 K": [-583, -385, -199, -68], "600 K": [-683, -485, -291, -119], "900 K": [-735, -536, -340, -154]}, "seebeck_coefficient_with_scattering_by_density_of_states_microvolt_per_K": {"300 K": [-521, -324, -140, -19], "600 K": [-613, -416, -222, -61], "900 K": [-672, -474, -278, -104]}, "seebeck_coefficient_by_axis_microvolt_per_K": {"best conducting": {"300 K": [-586, -389, -203, -69], "600 K": [-685, -487, -292, -116], "900 K": [-733, -534, -337, -149]}, "second": {"300 K": [-584, -387, -201, -68], "600 K": [-686, -488, -293, -122], "900 K": [-738, -540, -344, -158]}, "third": {"300 K": [-566, -368, -180, -64], "600 K": [-670, -472, -279, -124], "900 K": [-734, -536, -340, -163]}}, "conductivity_over_relaxation_time_1e18_per_ohm_m_s": {"300 K": [0.024, 0.24, 2.4, 20], "600 K": [0.021, 0.21, 2.0, 17], "900 K": [0.017, 0.17, 1.7, 14]}, "conductivity_over_relaxation_time_by_axis_1e18_per_ohm_m_s": {"best conducting": {"300 K": [0.038, 0.38, 3.8, 33], "600 K": [0.034, 0.34, 3.3, 28], "900 K": [0.028, 0.28, 2.7, 23]}, "second": {"300 K": [0.024, 0.24, 2.4, 20], "600 K": [0.021, 0.21, 2.0, 17], "900 K": [0.017, 0.17, 1.7, 15]}, "third": {"300 K": [0.011, 0.11, 1.0, 6.3], "600 K": [0.0079, 0.079, 0.76, 5.8], "900 K": [0.0063, 0.063, 0.61, 5.2]}}, "fermi_level_above_the_conduction_band_bottom_eV": {"300 K": [-0.11, -0.05, 0.02, 0.15], "600 K": [-0.28, -0.16, -0.04, 0.12], "900 K": [-0.48, -0.3, -0.12, 0.09]}, "conductivity_mass_in_electron_masses": {"300 K": [1.2, 1.2, 1.2, 1.4], "600 K": [1.4, 1.4, 1.4, 1.7], "900 K": [1.6, 1.7, 1.7, 1.9]}, "seebeck_mass_in_electron_masses": {"300 K": [2.0, 2.0, 2.1, 2.3], "600 K": [2.2, 2.2, 2.2, 2.2], "900 K": [2.2, 2.2, 2.2, 2.1]}, "highest_power_factor_over_relaxation_time_1e10_W_per_m_K2_s": {"300 K": 11, "600 K": 26, "900 K": 35}, "doping_at_that_power_factor_per_cm3": {"300 K": 4e+20, "600 K": 6e+20, "900 K": 8e+20}, "seebeck_coefficient_at_that_power_factor_microvolt_per_K": {"300 K": -114, "600 K": -158, "900 K": -174}, "gap_of_these_bands_eV": 4.53}, "structure": {"cell": {"a": 13.54, "b": 6.262, "c": 6.108, "beta": 104.76}, "sites": [["La", "8f", 0.1006, 0.2146, 0.0754], ["C", "8f", 0.1526, 0.2736, 0.6116], ["O", "4e", 0, 0.9741, 0.25], ["N", "8f", 0.0922, 0.3823, 0.4705], ["N", "8f", 0.2084, 0.1582, 0.7523]], "relaxed_in": "r²SCAN", "starting_structure": "a measured one from the Crystallography Open Database"}, "ground_state": {"method": "r²SCAN", "program": "dft", "energy_above_hull_meV_per_atom": 0, "magnetic_order": "none"}, "notes_on_the_results": {"notes": ["The bands are r²SCAN's, corrected by a fit to HSE06's own levels at 51 k-points. Near the edges the fit misses a point that is left out of it by about 9 meV, on average.", "The bands have a gap of 4.53 eV, against a gap of 3.69 eV in r²SCAN with spin–orbit coupling. HSE06 places f bands only roughly, so these results would be unreliable if the narrow f bands of La lay near a band edge, which this calculation doesn't tell.", "Within 0.3 eV of their bottom, the conduction bands have minima at a point near k = (0.22, 0, −0.33) (2 valleys). Here k is in the reciprocal axes of the conventional cell. Valleys with a barrier of under 15 meV between them count as one."], "on_the_method": {"known_error": "In our only tests with gaps over 1 eV in r²SCAN, on three oxides and TiCoSb, whose gaps reach 2.2 eV, it fell short of all 14 measured coefficients, typically by a third."}}, "run_times": {"this_property": ["r²SCAN+SOC single point with band energies, 7 runs (18 atoms, 48 k-points): from 13 s (bands at 7 k-points) to 66 s (bands at 109 k-points) on 16 vCPUs (AMD EPYC), summing to 4.0 min.", "Gaussian-process model of a hybrid's correction to the bands, 4 runs: 2 to 4 s each on 4 vCPUs (Intel Xeon), summing to 11 s.", "HSE06+SOC single point with band energies, 3 runs (18 atoms, 16 k-points, light settings): from 2.5 min to 3.0 min (both of those: bands at 13 k-points) on 16 vCPUs (AMD EPYC), summing to 8.3 min.", "BoltzTraP2, band interpolation and Boltzmann transport (18 atoms, 12 bands, 357 irreducible k-points): 5 s on 4 vCPUs (Intel Xeon).", "BoltzTraP2, band interpolation and search for valleys (18 atoms, 12 bands, 357 irreducible k-points): 3 s on 4 vCPUs (Intel Xeon).", "Together these used 3.3 vCPU-hours."]}}